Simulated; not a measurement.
{"formula": "SrZnBi2", "space_group": "Pnma", "property": "optical response and colour of a metal", "method": {"name": "r²SCAN+rVV10", "program": "dft", "known_error": "In our tests on 21 metals, its reflectance near 633 nm missed the measured one by 4 percentage points in the median, but by 19 to 28 in copper, TiN and AuAl₂, and in an earlier test by 38 in VN."}, "notes": ["The spectrum is that of independent particles, without local fields or spin–orbit coupling. The free electrons' damping isn't calculated, but taken as 0.1 eV. The transitions between bands are smeared by 0.1 eV, and their lifetimes, which would smooth peaks and dips, are left out.", "A reflectance is a flat surface's at normal incidence, and the colour is that of its mirror reflection in daylight. They and ε are means over polarisations. The film is free-standing and has that mean ε, and the sunlight is AM1.5G. The sphere is far smaller than the wavelength, and a value for a range is a mean over photon energy. The dip is the lowest clear local minimum from 390 to 750 nm, and its place is only rough.", "The lowest plasmon is taken as the first energy at which ε₁ rises through zero with an ε₂ under 2, or under 5 if that zero is sharp. The strongest peak of energy loss can lie far higher. Over 8 eV ε₁ often grazes zero, so the plasmon can be many eV wide, and another zero could have counted. Its energy hasn't been tested against measurement."], "values": {"unscreened_plasma_energy_of_free_electrons_eV": 1.65, "least_unscreened_plasma_energy_over_polarisations_eV": 0.68, "polarisation_of_plasmon_and_onset": "along b", "lowest_plasmon_eV": 11.91, "interband_onset_eV": null, "reflectance_percent": {"450 nm": 54, "550 nm": 45, "633 nm": 39, "650 nm": 40}, "permittivity_at_633_nm": {"ε1": 9.9, "ε2": 12}, "dip_in_reflectance": {"wavelength_nm": 630, "reflectance_percent": 39}, "interband_ε2": {"0.5 eV": 62, "0.75 eV": 46, "1 eV": 43, "1.25 eV": 17, "1.5 eV": 9.9, "2 eV": 12, "3 eV": 20, "5 eV": 8.3}, "colour_CIELAB": {"L*": 73, "a*": -4, "b*": -9, "C*": 9}, "sunlight_absorbed_by_an_opaque_piece_percent": 48, "daylight_through_a_10_nm_film_percent": 26, "width_of_hyperbolic_range_eV": 0.11, "absorption_of_a_small_sphere_in_water_um2_per_um3": {"400 to 700 nm": 10, "700 to 1350 nm": 5.4}, "mean_interband_ε2_from_800_to_2500_nm": 33}, "structure": {"cell": {"a": 22.595, "b": 4.551, "c": 4.569}, "sites": [["Sr", "4c", 0.1199, 0.25, 0.2364], ["Zn", "4c", 0.2497, 0.25, 0.7348], ["Bi", "4c", 0.0011, 0.25, 0.7269], ["Bi", "4c", 0.326, 0.25, 0.2359]], "relaxed_in": "r²SCAN+rVV10", "starting_structure": "a guess, made by putting other elements into another crystal's structure, and relaxing or resizing it with learned potentials"}, "ground_state": {"method": "r²SCAN+rVV10", "program": "dft", "energy_above_hull_meV_per_atom": 19, "magnetic_order": "none"}, "notes_on_the_results": {"notes": ["The free electrons' plasma energy is 1.65 eV (0.7 along a, 2.4 along b and 1.5 along c). The plasmon is given for light polarised along b, where the crystal conducts best. That polarisation's ε₁ first rises through zero at 0.18 eV, but with an ε₂ of 115 that is too damped to count as a plasmon. The lowest zero that is sharp, or has little loss, is the plasmon at 11.91 eV.", "Up to 8 eV, the mean ε₂ of the transitions between bands has local peaks of 63 at 0.5 eV and 22 at 2.5 eV. For light polarised along b, the ε₂ of the transitions between bands is already over 1 at 0.3 eV, the lowest energy that is looked at, so no onset is given. A clear window, in which it stays under 1 just above the plasmon, is looked for only where the plasmon lies under 5 eV.", "At 633 nm, by axis, ε is 17 + 15i along a, 6.2 + 9.1i along b and 5.8 + 11i along c. Depending on the polarisation, it reflects 46% along a, 34% along b and 38% along c, a contrast of 11 points by the unrounded values.", "Between 0.5 and 5 eV, a small sphere of it in water absorbs with its most prominent peak at 1.80 eV, where its cross-section for each volume is 11 μm² per μm³ and ε is 1.6 + 9.6i for the polarisation that absorbs most. By 5 eV that cross-section has risen further, to 64. The sphere's plasmon needs ε₁ near −3.5 and a small ε₂.", "From 1.19 eV to 1.30 eV the crystal is hyperbolic: ε₁ is negative for one polarisation and positive for another, and in both larger in size than ε₂. The loss matters least at 1.24 eV, where ε is 16 + 3.6i along a, −20 + 19i along b and −21 + 31i along c. Its lower end is set by the negative ε₁, and just beyond it ε is −24 + 24i along b. Its upper end is set by the negative ε₁, and just beyond it ε is −15 + 15i along b.", "The remaining notes are on the crystal's structure and ground state.", "Spin–orbit coupling takes the ground state's density of states at the Fermi level from 0.10 to 0.13 per eV per atom."]}, "run_times": {"this_property": ["r²SCAN+rVV10 single point with independent-particle optics (16 atoms, 128 k-points, 64-point k-mesh for the optics, 252 bands, k·p interpolation between the k-points): 3.4 min on 16 vCPUs (Intel Xeon)."]}}